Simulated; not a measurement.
{"property": "migration barrier of a dopant or an impurity", "host": "Pt", "host_structure": "fcc", "guest": "V", "defect": "V on a site of Pt, paired with a vacancy of Pt", "definition": "The highest point of the lowest path that was found on which the guest can travel without end in at least one direction, counted from the defect's lowest form (a form is a relaxed local minimum). As for diffusion in equilibrium, the path needn't pass through that form, though a guest that starts there has to get out of it first. Only paths on which the vacancy stays within 4.0 Å of the guest's site count, so the path has any way that the vacancy needs round the guest as well as their exchange. It leaves out the energy to form the vacancy.", "method": "Plane-wave PAW DFT in our DFT code, on the host's r²SCAN lattice, with the supercell fixed and all atoms free. Forms were relaxed from many starts and joined by climbing-image elastic bands, in r²SCAN at 420 eV, in 108 sites with 2×2×2 k-points. In all it took 9 relaxations and 9 bands in r²SCAN. r²SCAN's barrier is from single points on the deciding structures, at 520 eV with 4×4×4 k-points. The moments were free, from one start in which none was reversed. There is no zero-point, thermal, spin–orbit or added dispersion term.", "known_errors": "r²SCAN missed 10 measured activation energies of solutes in Cu and Al by 0.23 eV on average (at worst 0.56 too low). No other host was checked. The search can miss a lower form or path. A second one, with other random starts and twice the effort, moved 3 of 97 barriers by over 0.1 eV. VASP, on the same structures, came within 0.02 eV of 18 r²SCAN barriers of closed-shell defects in hosts with a gap, on average, and 0.11 at worst.", "doubts": ["Some of these results are doubtful; see the notes after them."], "migration_barrier_eV": {"r2SCAN": 1.58}, "r2SCAN_barrier_is_for_travel": "in all three dimensions", "highest_hop_in_which_the_guest_moves": {"top_over_the_lowest_form_eV": {"r2SCAN": 1.58}, "top_over_its_own_lower_end_in_r2SCAN_as_relaxed_eV": 1.38}, "diffusion_by_thermal_vacancies": {"about": "The activation energy is the formation energy, less the binding (positive if they attract), plus the migration barrier, all in r²SCAN.", "r2SCAN_vacancy_formation_eV": 0.58, "r2SCAN_binding_of_the_lowest_pair_eV": 0.09, "r2SCAN_activation_energy_eV": 2.07}, "directions": {"about": "These are r²SCAN's as relaxed, and those by extent count from form A. Directions and planes are in the conventional cell, and stand for their equivalents, which together may span more dimensions than one path does. All but the lowest had a lighter search, and so are upper bounds.", "r2SCAN_barriers_by_extent_of_travel_eV": {"in all three dimensions": 1.57}}, "path": {"about": "Structures and energies here are r²SCAN's as relaxed, before the final single points, and energies count from form A. A letter stands for all of a form's copies by symmetry, and a hop may be taken either way. Up to five of the lowest forms are listed, with those on the path. Other atoms than those named may lie well off their sites.", "forms": {"A": {"r2SCAN_energy_eV": 0.0, "is": "V on a site of Pt, with a site of Pt empty 3.9 Å from its own. Nearest to the guest are 12 Pt at 2.70 to 2.75 Å."}, "B": {"r2SCAN_energy_eV": 0.19, "is": "V on a site of Pt, with a site of Pt empty 2.8 Å from its own. Nearest to the guest are 11 Pt at 2.67 to 2.73 Å."}}, "hops": [{"hop": 1, "between": ["B", "B"], "largest_moves": "V by 2.8 Å", "r2SCAN_energies_along_it_eV": [0.19, 0.45, 1.24, 1.57, 1.21, 0.45, 0.19], "is_the_highest": true, "its_moments_or_occupations_change_on_the_way": true}, {"hop": 2, "between": ["B", "B"], "largest_moves": "Pt by 2.5 Å", "r2SCAN_energies_along_it_eV": [0.19, 0.47, 1.07, 1.32, 1.13, 0.45, 0.19]}], "a_sequence_of_hops_that_repeats": [1, 2], "at_the_highest_saddle": "Nearest to the guest are 4 Pt at 2.45 to 2.46 Å and 4 Pt at 2.94 to 2.95 Å.", "r2SCAN_top_of_the_lowest_path_found_that_passes_through_A_as_relaxed_eV": 1.58}, "r2SCAN_as_relaxed_by_sites_in_the_supercell_eV": {"108": 1.57}, "structures": {"about": "The cells are the host's r²SCAN ones. The atoms are those within 4.5 Å of the guest, in Å from it, as r²SCAN relaxed them. The saddle needn't lie beside the lowest form.", "space_group": "Fm-3m (225)", "conventional_cell_ang": [[3.94, 0.0, 0.0], [0.0, 3.94, 0.0], [0.0, 0.0, 3.94]], "supercell_ang": [[0.0, 0.0, 11.82], [11.82, 0.0, 0.0], [0.0, 11.82, 0.0]], "lowest_form": ["V 0.00 0.00 0.00", "Pt -1.94 1.88 0.00", "Pt -1.94 -1.88 0.00", "Pt -1.94 0.00 -1.88", "Pt -1.94 0.00 1.88", "Pt 0.01 -1.92 -1.92", "Pt 0.02 1.92 -1.92", "Pt 0.01 -1.92 1.92", "Pt 0.02 1.92 1.92", "Pt 1.96 -1.93 0.00", "Pt 1.96 0.00 -1.93", "Pt 1.96 1.93 0.00", "Pt 1.96 0.00 1.93", "Pt 0.04 -3.96 0.00", "Pt 0.04 0.00 -3.96", "Pt 0.04 0.00 3.96", "Pt 0.04 3.96 0.00", "Pt 4.00 0.00 0.00"], "highest_saddle": ["V 0.00 0.00 0.00", "Pt -0.96 0.96 2.05", "Pt -0.96 0.96 -2.05", "Pt 0.96 -0.96 2.05", "Pt 0.96 -0.96 -2.05", "Pt -0.87 2.81 0.00", "Pt -2.81 0.87 0.00", "Pt 2.82 -0.88 0.00", "Pt 0.88 -2.82 0.00", "Pt -2.90 -0.99 1.96", "Pt 0.99 2.90 1.96", "Pt 0.99 2.90 -1.96", "Pt -2.90 -0.99 -1.96", "Pt 2.91 0.98 1.96", "Pt -0.98 -2.91 1.96", "Pt -0.98 -2.91 -1.96", "Pt 2.91 0.98 -1.96", "Pt -2.89 -2.90 0.00", "Pt 2.90 2.89 0.00", "Pt -1.00 -1.00 3.99", "Pt 1.00 1.00 3.99", "Pt -1.00 -1.00 -3.99", "Pt 1.00 1.00 -3.99"]}, "notes_on_the_results": {"doubts": ["In r²SCAN the guest polarises the host, so that the supercell has 14 Bohr magnetons at the lowest form, and 4 at the saddle. The barrier is between those two states."]}, "warnings_in_any_run_including_those_set_aside": {"cutoff_below_recommended": "The cutoff of 420 eV is below the recommended 500 eV.", "lost_moment": "An atom or the cell lost its initial magnetic moment.", "changed_spin": "The magnetic moment of an atom or the cell changed by 0.0 Bohr magnetons between two SCF runs.", "neb_electronic_states": "The barrier may be based on energies from two different electronic states."}, "run_times": ["a stretch of the search, which is many r²SCAN relaxations and elastic bands, in our DFT code, 3 runs (107 atoms): 1,584 to 6,380 s each on 32 vCPUs (AMD EPYC).", "r²SCAN single point, at the higher cutoff and on the finer mesh, in our DFT code, 4 runs (107 atoms): 322 to 565 s each on 16 vCPUs (AMD EPYC).", "r²SCAN single point, at the higher cutoff and on the finer mesh, in our DFT code, 8 runs (107 atoms): 1,258 to 3,676 s each on 32 vCPUs (AMD EPYC, Intel Xeon).", "r²SCAN relaxation and single point of a cell without the pair, in our DFT code, 3 runs (107 to 108 atoms): 673 to 891 s each on 16 vCPUs (AMD EPYC).", "r²SCAN relaxation and single point of a cell without the pair, in our DFT code, 2 runs (108 atoms): 1,629 to 2,176 s each on 32 vCPUs (AMD EPYC, Intel Xeon)."]}